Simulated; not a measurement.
{"material": "amorphous Sb₃₄Sn₈Se₅₈", "family": "selector and phase-change alloys", "design": {"base": "Se", "second": "Sb", "second_percent": 34, "third": "Sn", "third_percent": 8, "fourth": null, "fourth_percent": 0}, "nominal_atomic_percent": {"Sb": 34.0, "Se": 58.0, "Sn": 8.0}, "method": "One cell of this glass, which learned potentials quenched from the melt and DFT then relaxed. One cell's values scatter about the glass's. The melts were cooled under a load, which was chosen to bring six trial glasses near their measured densities. So fast a quench leaves more disorder than a real glass has, and the composition may really crystallise or unmix. VASP then calculated the cells in r²SCAN+rVV10 at one k-point, without spin. A cell counts as relaxed if no force is over 0.15 eV/Å. A learned potential proposes how the ions follow a strain or a field, and directions in which it slides are pinned. That can leave one cell's modulus a fifth too high. The moduli are Voigt's averages, an upper bound. Neighbours are counted within 0.4 Å of the sum of their covalent radii but not across four-membered rings, and their means are over the atoms. The mean bond length averages each kind of bond's median. The formation energy is from the elements' crystals and molecules, whose runs had their own cutoff and k-meshes, with no correction. The electrons' responses are plain r²SCAN's. The spectrum is of independent electrons on a finer mesh, with the empty bands raised by HSE06's shift. Tauc's line is fitted where α is 100,000 to 400,000 per cm. The index is at 1550 nm, from that spectrum alone. The index leaves out the defects' absorption, below the Tauc gap or under 0.25 eV in r²SCAN. A nearly gapless cell's index can be a fifth from the others'.", "check_against_measurements": {"summary": "Against measurements on chalcogenide films and glasses, this method's mean error, and its root-mean-square error in a change, were: density 3% low and 4% (32 cases, and 1 with no value); Young's modulus 14% low and 20% (32 cases); index 7% high and 11% (18 cases); dielectric constant κ 4% high and 24% (8 cases, and 2 with no value); Tauc gap 22% low and 29% (27 cases). Over amorphous materials of all sorts, they were 1% high and 2% for 50 bond lengths, and 1% high and 13% for 53 coordination numbers. Between like materials the Tauc gap did no better than predicting no change. There were too few cases to judge dielectric constant κ. No formation energy or thermal conductivity was compared.", "properties": {"density": {"bar": "met", "least_change_taken_as_resolved": "10%"}, "Young's modulus": {"bar": "missed, with an error in a change of 20%, against a bar of 13% and 44% for predicting no change", "least_change_taken_as_resolved": "22%"}, "refractive index": {"bar": "missed, with an error in a change of 11%, against a bar of 3.5% and 22% for predicting no change", "least_change_taken_as_resolved": "13%"}, "mean bond length": {"bar": "missed, with an error in a change of 2.7% among films, against a bar of 2% and 22% for predicting no change", "least_change_taken_as_resolved": "4%"}, "mean coordination number": {"bar": "missed, with an error in a change of 13% (15% among films), against a bar of 10% and 69% for predicting no change", "least_change_taken_as_resolved": "17%"}}, "failed": {"Tauc gap, between like materials": "an error in a change of 29%, against a bar of 9% and 24% for predicting no change"}}, "atoms_in_the_cell": {"Sb": 34, "Se": 58, "Sn": 8}, "density_g_per_cm3": 5.302, "youngs_modulus_gpa": 21.257, "mean_coordination": 2.66, "mean_bond_length_angstrom": 2.672, "formation_energy_ev_per_atom": -0.222, "bulk_modulus_gpa": 16.989, "shear_modulus_gpa": 8.23, "failures": [], "structure_from_the_learned_potential": {"cubic_cell_side_angstrom": 14.409, "positions_angstrom": {"Sb": [[3.778, 8.341, 4.103], [12.408, 12.156, 6.299], [3.144, 2.895, 10.295], [9.338, 12.032, 1.43], [9.5, 4.924, 10.704], [14.131, 13.218, 2.423], [9.454, 10.636, 11.901], [13.154, 8.461, 6.146], [10.33, 5.532, 6.768], [6.196, 10.363, 6.587], [1.485, 0.448, 13.867], [3.967, 0.599, 4.992], [5.484, 5.925, 12.875], [12.832, 8.165, 10.118], [5.433, 9.785, 11.893], [14.137, 12.964, 10.304], [13.058, 9.684, 1.769], [3.919, 7.673, 8.413], [0.724, 2.294, 3.353], [0.922, 8.811, 13.005], [1.433, 5.492, 6.043], [0.501, 5.178, 11.408], [11.74, 6.915, 13.366], [11.821, 1.586, 10.782], [7.161, 0.792, 1.474], [2.21, 11.44, 7.124], [2.745, 11.374, 0.509], [8.834, 13.358, 8.732], [12.202, 2.101, 5.943], [6.236, 2.308, 8.1], [7.708, 9.615, 4.155], [2.349, 5.548, 2.0], [6.807, 2.175, 11.896], [4.965, 13.332, 12.653]], "Se": [[5.659, 7.727, 6.452], [9.632, 0.139, 2.034], [0.119, 1.066, 10.949], [10.505, 8.131, 6.487], [4.177, 11.463, 5.345], [10.67, 8.9, 0.221], [11.595, 1.799, 13.328], [3.648, 10.175, 8.963], [8.311, 5.729, 8.432], [0.177, 4.929, 3.729], [4.118, 1.19, 13.606], [9.968, 11.59, 7.101], [11.508, 13.096, 11.005], [2.006, 8.106, 2.096], [13.082, 13.949, 8.069], [7.574, 9.74, 13.369], [6.11, 7.82, 10.257], [13.507, 6.098, 7.177], [10.043, 8.376, 10.62], [2.429, 12.215, 12.476], [12.577, 7.599, 3.235], [9.78, 2.158, 6.867], [1.304, 4.308, 9.071], [11.899, 4.437, 10.049], [3.309, 2.395, 3.2], [3.996, 5.71, 4.051], [8.032, 3.249, 1.687], [4.267, 8.148, 13.562], [11.394, 11.423, 2.931], [5.26, 11.943, 0.443], [14.224, 6.784, 14.241], [1.838, 8.062, 6.19], [8.811, 2.435, 10.218], [13.744, 12.627, 14.289], [2.313, 13.688, 1.741], [7.388, 12.055, 3.338], [11.185, 5.108, 0.8], [0.338, 2.501, 0.817], [4.819, 4.814, 0.714], [7.749, 0.125, 13.221], [5.835, 0.582, 10.036], [8.444, 5.455, 4.939], [3.848, 2.336, 6.955], [7.707, 11.459, 10.123], [11.489, 3.131, 3.66], [13.504, 9.95, 8.427], [2.631, 4.208, 12.511], [5.977, 8.812, 2.354], [7.866, 6.43, 13.942], [6.917, 1.494, 4.387], [2.511, 13.353, 8.905], [5.253, 4.286, 9.563], [13.112, 9.851, 12.087], [12.021, 14.212, 4.731], [6.792, 13.459, 7.136], [1.564, 13.967, 5.291], [0.392, 10.944, 3.457], [1.369, 7.573, 10.72]], "Sn": [[11.23, 13.567, 13.648], [9.166, 3.964, 13.79], [10.06, 7.218, 2.356], [6.747, 6.068, 2.138], [8.28, 8.626, 8.552], [1.197, 0.929, 7.632], [9.002, 3.026, 4.402], [8.682, 13.814, 5.15]]}}, "structure_relaxed_by_dft": {"cubic_cell_side_angstrom": 14.468, "positions_angstrom": {"Sb": [[3.91, 8.298, 3.994], [12.495, 12.528, 6.29], [2.982, 2.809, 10.5], [9.361, 12.046, 1.519], [9.533, 5.009, 10.574], [14.309, 13.025, 2.693], [9.402, 10.764, 11.871], [13.18, 8.5, 5.971], [10.403, 5.476, 6.701], [6.091, 10.478, 6.675], [1.486, 0.228, 14.184], [4.378, 0.628, 4.84], [5.472, 6.098, 12.68], [12.87, 8.318, 9.913], [5.414, 9.897, 11.673], [14.388, 12.787, 10.155], [12.985, 9.629, 1.863], [3.871, 7.728, 8.329], [0.932, 2.329, 3.809], [0.794, 8.798, 12.991], [1.489, 5.526, 6.254], [0.202, 5.035, 11.558], [11.629, 7.042, 13.473], [12.106, 1.263, 11.166], [7.032, 0.869, 1.436], [2.081, 11.514, 6.828], [3.057, 11.271, 0.533], [8.942, 13.504, 8.714], [12.291, 2.222, 6.324], [6.184, 2.364, 8.155], [7.744, 9.703, 4.305], [2.636, 5.369, 2.006], [6.782, 2.311, 11.874], [5.069, 13.537, 12.753]], "Se": [[5.698, 7.835, 6.413], [9.52, 0.14, 2.005], [0.272, 0.706, 11.239], [10.603, 8.18, 6.501], [4.187, 11.491, 5.228], [10.613, 9.026, 0.279], [11.749, 1.503, 13.687], [3.607, 10.204, 8.844], [8.276, 5.833, 8.327], [0.554, 5.026, 3.859], [4.032, 1.231, 13.743], [10.042, 11.838, 6.993], [11.609, 13.128, 11.238], [2.213, 7.909, 1.951], [13.057, 14.134, 8.275], [7.504, 9.797, 13.255], [6.145, 7.882, 10.153], [13.593, 6.213, 7.186], [10.101, 8.538, 10.595], [2.493, 12.294, 12.676], [12.56, 7.462, 3.316], [9.788, 2.37, 6.971], [0.978, 4.045, 9.283], [11.842, 4.714, 9.686], [3.407, 2.312, 3.072], [4.352, 5.687, 3.994], [7.878, 3.307, 1.524], [4.256, 8.315, 13.409], [11.373, 11.408, 3.088], [5.48, 12.177, 0.477], [14.099, 6.93, 14.417], [1.935, 8.062, 6.099], [8.801, 2.48, 10.236], [13.919, 12.377, 0.077], [2.423, 13.451, 1.928], [7.469, 12.141, 3.503], [11.018, 5.248, 0.883], [0.016, 1.931, 1.453], [4.907, 4.949, 0.496], [7.688, 0.245, 13.248], [5.774, 0.645, 10.086], [8.718, 5.439, 4.667], [3.853, 2.183, 6.896], [7.728, 11.617, 10.063], [12.063, 3.81, 4.32], [13.61, 10.16, 8.292], [2.398, 4.141, 12.679], [6.133, 8.934, 2.343], [7.865, 6.49, 13.72], [6.715, 1.668, 4.331], [2.335, 13.349, 8.804], [5.019, 4.272, 9.645], [13.064, 9.827, 12.057], [12.054, 0.132, 4.744], [6.837, 13.713, 7.207], [1.334, 13.771, 5.329], [0.408, 10.652, 3.581], [1.165, 7.399, 10.792]], "Sn": [[11.468, 13.324, 13.941], [9.144, 4.023, 13.779], [9.921, 7.277, 2.595], [6.8, 6.179, 1.986], [8.405, 8.655, 8.47], [1.127, 0.94, 7.419], [9.518, 2.899, 4.147], [8.634, 14.208, 5.122]]}}, "run_times": ["melt and quench on a learned NEP in LAMMPS, and an anneal on PET-MAD-S 1.6, 6 runs (100 atoms): 1,000 to 1,262 s each on 4 vCPUs (AMD EPYC).", "r²SCAN+rVV10 relaxation in VASP, 6 runs (100 atoms): 497 to 1,905 s each on 16 vCPUs (AMD EPYC, Intel Xeon).", "r²SCAN response to a field in VASP, 3 runs (100 atoms): 1,797 to 2,712 s each on 16 vCPUs (AMD EPYC, Intel Xeon).", "r²SCAN+rVV10 force constants in VASP, 3 runs (100 atoms): 366 to 639 s each on 16 vCPUs (AMD EPYC, Intel Xeon).", "r²SCAN+rVV10 elastic constants in VASP, 6 runs (100 atoms): 605 to 1,393 s each on 16 vCPUs (AMD EPYC, Intel Xeon).", "HSE06 levels in VASP, 4 runs (100 atoms): 200 to 369 s each on 16 vCPUs (AMD EPYC, Intel Xeon).", "r²SCAN optical spectrum in VASP, 4 runs (100 atoms): 417 to 941 s each on 16 vCPUs (AMD EPYC).", "r²SCAN response to a field in VASP, with no result: 3,243 s on 16 vCPUs (Intel Xeon)."]}